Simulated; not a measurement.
{"material": "bilayer MgAsSe₃", "family": "van der Waals bilayers", "design": {"layer": "MgAsSe3"}, "joint": "bilayer MgAsSe₃", "method": "Two layers in vacuum, at 0 K, with their atoms and lattice relaxed in r²SCAN+rVV10 (PAW, 500 eV, and 700 eV for the lattice). They are also pressed up to 1.2 Å closer and relaxed again, and the lower minimum is kept. Stiffnesses are those between the layers' centres of mass, with each plane of atoms free to move as a whole, and that for shear is the mean of two directions. The parted layers keep the joint's lattice. Where a crystal has two unlike gaps that alternate, only one is calculated. Band gaps are found on a k-mesh, where any spin–orbit shift is r²SCAN's, and any shift to HSE06 is interpolated from a mesh that may be coarser. Energies and forces have no spin–orbit coupling or dipole correction. No other stacking, magnetic order or charge-density wave is sought.", "check_against_measurements": {"summary": "Against the shear modes of few-layer graphene, hBN and 18 stacks of chalcogenides, measured by Raman scattering or pump and probe, the mean shear stiffness was 38% off in a change between two of them, and it met the check's bar only without Bi₂Te₃ (Zhao et al., 2014), which had been set aside beforehand. It was too low in every case, and by 26 to 62% in the tellurides, among them MnBi₂Te₄ (Bartram et al., 2022), the only magnet or ternary, and one crystal's softer direction was threefold off (Froehlicher et al., 2017). Against breathing modes the normal stiffness was too low in 17 of 20 crystals, and most of its error is from Bi₂Te₃ and MnBi₂Te₄, whose measurements others contradict. The gap was 0.15 Å wider on average than 26 bulk crystals' (Crystallography Open Database), or 0.08 Å without the four whose outermost atoms are pnictogens. The work of separation missed its bar, and at 0.19 J/m² off in a change did no better than predicting none.", "properties": {"shear stiffness": {"bar": "met", "least_change_taken_as_resolved": "40%"}, "normal stiffness": {"bar": "missed, with an error in a change of 76% on all 20 crystals, against a bar of 28%, and 104% for predicting no change", "least_change_taken_as_resolved": "80%"}, "gap between the layers": {"bar": "missed, with an error in a change of 0.33 Å, against a bar of 0.15, and 0.64 for predicting no change", "least_change_taken_as_resolved": "0.35 Å"}}, "failed": {"work of separation": "an error in a change of 0.19 J/m², against a bar of 0.10 and 0.19 for predicting no change"}}, "start": "The layers began as they lie in a library's structure of the crystal, which a learned potential had relaxed. The library doesn't list that structure as measured. Their gap began at 3.79 Å. Once relaxed, they were pressed 1.2 Å closer and relaxed again, which led to the same energy, within 0.002 J/m².", "spins": "The calculation has no spin polarisation.", "k_mesh": [10, 10], "values": {"normal_stiffness_GPa_per_nm": 44.6, "breathing_mode_per_cm": 28.6, "breathing_mode_share_of_rigid_motion": 1.0, "shear_stiffness_GPa_per_nm": 14.1, "shear_modes_per_cm": [16.1, 16.1], "gap_between_outermost_nuclei_angstrom": 3.3, "nearest_atoms": "Se–Se", "nearest_distance_angstrom": 3.92, "work_of_separation_J_per_m2": 0.247, "rigid_pull_angstrom_and_J_per_m2": [[-0.362, 0.0431], [-0.182, 0.0092], [-0.002, 0.0], [0.178, 0.0063], [0.358, 0.0214], [0.538, 0.0409], [0.718, 0.0619], [0.898, 0.0826], [1.078, 0.102]], "one_layer_as_it_lies_in_the_joint": {"method": "HSE06 plus r²SCAN's spin–orbit shift", "band_gap_eV": 2.4}, "bilayer": {"method": "HSE06 plus r²SCAN's spin–orbit shift", "band_gap_eV": 2.41}}, "structure_before_relaxing": {"lattice_angstrom": [[6.5759, 0.0, 0.0], [-3.2879, 5.6949, 0.0], [0.0, 0.0, 25.92]], "symbols": ["Mg", "Mg", "Se", "Se", "Se", "Se", "Se", "Se", "As", "As", "Mg", "Mg", "Se", "Se", "Se", "Se", "Se", "Se", "As", "As"], "positions_angstrom": [[0.0, 0.0, 9.28], [0.0, 3.797, 9.299], [-1.148, 5.623, 11.064], [1.007, 1.907, 7.515], [1.133, 5.614, 7.515], [-1.007, 1.89, 11.064], [2.155, 3.878, 11.064], [-2.14, 3.869, 7.515], [3.288, 1.898, 10.514], [3.288, 1.898, 8.066], [3.288, 1.898, 16.621], [0.0, 0.0, 16.64], [5.428, 1.826, 18.405], [4.295, 3.805, 14.856], [1.133, 1.817, 14.856], [2.28, 3.788, 18.405], [2.155, 0.081, 18.405], [4.436, 0.072, 14.856], [0.0, 3.797, 17.854], [0.0, 3.797, 15.406]], "layer": [0, 0, 0, 0, 0, 0, 0, 0, 0, 0, 1, 1, 1, 1, 1, 1, 1, 1, 1, 1]}, "structure": {"lattice_angstrom": [[6.497, 0.0, 0.0], [-3.2485, 5.6266, 0.0], [0.0, 0.0, 25.92]], "symbols": ["Mg", "Mg", "Se", "Se", "Se", "Se", "Se", "Se", "As", "As", "Mg", "Mg", "Se", "Se", "Se", "Se", "Se", "Se", "As", "As"], "positions_angstrom": [[0.0, 0.0, 9.544], [0.0, 3.751, 9.556], [-1.131, 5.557, 11.311], [1.005, 1.88, 7.801], [1.118, 5.557, 7.801], [-0.999, 1.869, 11.311], [2.13, 3.827, 11.311], [-2.123, 3.817, 7.801], [3.249, 1.876, 10.775], [3.249, 1.876, 8.353], [3.249, 1.876, 16.366], [0.0, 0.0, 16.378], [5.371, 1.81, 18.121], [4.247, 3.758, 14.611], [1.119, 1.799, 14.611], [2.244, 3.747, 18.121], [2.13, 0.07, 18.121], [4.379, 0.069, 14.611], [0.0, 3.751, 17.569], [0.0, 3.751, 15.147]], "layer": [0, 0, 0, 0, 0, 0, 0, 0, 0, 0, 1, 1, 1, 1, 1, 1, 1, 1, 1, 1]}, "run_times": ["r²SCAN+rVV10 relaxation of the lattice in the DFT code, 2 runs (20 atoms): 154 to 253 s each on 16 vCPUs (AMD EPYC).", "r²SCAN+rVV10 relaxation, 3 runs (10 to 20 atoms): 20 to 96 s each on 16 vCPUs (AMD EPYC).", "r²SCAN+rVV10 single points, 9 runs (20 atoms): 182 to 768 s each on 16 vCPUs (AMD EPYC).", "r²SCAN+rVV10 band edges, 4 runs (10 to 20 atoms): 7 to 14 s each on 16 vCPUs (AMD EPYC).", "r²SCAN spin–orbit band edges (10 atoms): 68 s on 16 vCPUs (AMD EPYC).", "HSE06 band edges, 2 runs (10 to 20 atoms): 56 to 128 s each on 16 vCPUs (AMD EPYC).", "r²SCAN spin–orbit band edges (20 atoms): 126 s on 60 vCPUs (AMD EPYC)."]}